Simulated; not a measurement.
{"formula": "GeTeSe", "space_group": "P1", "property": "electronic permittivity and Born charges", "method": {"name": "HSE06 perturbation theory, with the ions held, on the structure from r²SCAN+rVV10", "program": "dft", "known_error": "In our tests of HSE06 on 19 crystals without moments, the electronic permittivity was typically 2% from the measured one, and at worst 35% too low."}, "notes": ["The structure's stability wasn't tested in HSE06.", "The remaining notes are on the crystal's structure and ground state.", "The ground state's two gaps alone don't show whether spin–orbit coupling has inverted the bands."], "caution": "Some of these results are doubtful; see the notes after them.", "values": {"electronic_permittivity": null, "refractive_index": null, "principal_refractive_indices": null, "birefringence": null, "reflectance_below_the_gap": null, "electronic_polarisability_Å3_per_formula_unit": null, "electronic_permittivity_tensor": null, "born_charges_e": null}, "structure": {"cell": {"a": 3.859, "b": 6.475, "c": 7.579, "alpha": 78.45, "beta": 77.23, "gamma": 89.78}, "sites": [["Ge", "1a", 0, 0, 0], ["Ge", "1a", 0.1815, 0.5385, 0.7189], ["Te", "1a", 0.0991, 0.9441, 0.6614], ["Te", "1a", 0.4134, 0.8053, 0.1977], ["Se", "1a", 0.0352, 0.3591, 0.0304], ["Se", "1a", 0.7622, 0.4308, 0.5564]], "relaxed_in": "r²SCAN+rVV10", "starting_structure": "a calculated one from the Alexandria database"}, "ground_state": {"method": "r²SCAN+rVV10", "program": "dft", "energy_above_hull_meV_per_atom": 65, "magnetic_order": "none"}, "notes_on_the_results": {"notes": ["The numbers that follow are only as calculated, and are too unsure to count as results. The response to a field didn't converge with the k-points of our usual mesh, and no finer one was run.", "Electronic permittivity ε∞, with the ions held: principal values of 8.04, 9.01 and 10.11, with a mean of 9.05. Well below the gap and above the vibrations, the mean gives a refractive index of 3.009, and the birefringence is 0.344. Light that passes straight through the layers has indices of 2.995 and 3.179, which differ by 0.184.", "Born charges in e, as means over directions: Ge1 +2.39 (principal values +1.62, +2.64 and +2.91), Ge2 +2.50 (principal values +1.70, +2.33 and +3.48), Te1 −0.17 (principal values −0.86, −0.03 and +0.37), Te2 −1.37 (principal values −1.84, −1.47 and −0.81), Se1 −1.35 (principal values −2.62, −0.97 and −0.47), Se2 −1.99 (principal values −3.58, −1.39 and −1.00).", "Where the gap without exact exchange is narrow or closed, as it is here, HSE06's electronic permittivity can be far off.", "Spin–orbit coupling may invert the bands, and these values, which leave it out, could then be far off.", "The remaining notes are on the crystal's structure and ground state.", "In r²SCAN+rVV10, a gap as narrow as this crystal's is often half the real one, or less."]}, "run_times": {"this_property": ["HSE06 single point (6 atoms, 54 k-points): 21 s on 16 vCPUs (Intel Xeon).", "HSE06 DFPT permittivity and Born charges with their ground state (6 atoms, 54 k-points): 20 min on 16 vCPUs (Intel Xeon).", "Together these used 5.4 vCPU-hours."]}}